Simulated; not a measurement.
{"formula": "CsTa2(P3O10)(PO4)2", "space_group": "P-1", "property": "Bader charges", "method": {"name": "r²SCAN, with Bader's analysis of the density", "program": "our DFT code", "known_error": "In our tests on over 100 crystals, our DFT code's and VASP's mean charges of an element differed by 0.01 e in the median, and by about 0.3 e at most, in perchlorates, where our DFT code's match a calculation with all the electrons."}, "notes": ["Sites are numbered by element in the order of the structure's list, and are given only where an element's atoms differ by 0.05 e or more.", "A Bader charge is not an oxidation state: in a salt it's usually smaller, and in an alloy it also counts how the atoms share the space.", "Our own script averages the atoms' charges, and gives any maximum of the density on a bond between two like atoms of a non-metal or metalloid to those atoms.", "The values leave out spin–orbit coupling.", "The remaining notes are on the crystal's structure and ground state.", "In a wide-gap oxide of Ti, V, Nb, Ta, Mo or W, the gap in r²SCAN is typically 0 to 15% below the measured edge of absorption, by our tests."], "structure": {"cell": {"a": 5.16, "b": 10.989, "c": 14.453, "alpha": 82.8, "beta": 86.79, "gamma": 84.69}, "sites": [["Cs", "2i", 0.203, 0.3989, 0.1214], ["Ta", "2i", 0.2014, 0.2107, 0.4907], ["Ta", "2i", 0.2491, 0.9425, 0.1469], ["P", "2i", 0.1013, 0.4135, 0.6536], ["P", "2i", 0.2034, 0.2685, 0.8319], ["P", "2i", 0.2797, 0.8721, 0.922], ["P", "2i", 0.292, 0.9462, 0.3885], ["P", "2i", 0.3068, 0.6473, 0.6386], ["O", "2i", 0.0418, 0.7991, 0.1781], ["O", "2i", 0.0499, 0.8971, 0.441], ["O", "2i", 0.0667, 0.9464, 0.8596], ["O", "2i", 0.063, 0.7236, 0.5955], ["O", "2i", 0.0908, 0.3352, 0.5724], ["O", "2i", 0.1459, 0.5339, 0.3084], ["O", "2i", 0.1786, 0.3603, 0.8977], ["O", "2i", 0.2447, 0.9308, 0.016], ["O", "2i", 0.2645, 0.7385, 0.9343], ["O", "2i", 0.2614, 0.954, 0.2845], ["O", "2i", 0.2758, 0.3284, 0.7263], ["O", "2i", 0.2923, 0.5128, 0.6082], ["O", "2i", 0.3185, 0.0751, 0.4155], ["O", "2i", 0.3228, 0.6499, 0.7387], ["O", "2i", 0.4307, 0.1676, 0.8461], ["O", "2i", 0.4595, 0.3084, 0.4248], ["O", "2i", 0.4568, 0.0858, 0.1229], ["O", "2i", 0.4656, 0.138, 0.583]], "relaxed_in": "r²SCAN", "starting_structure": "a calculated one from the Materials Project"}, "values": {"mean_charges_e": {"Cs": 0.94, "Ta": 3.18, "P": 3.89, "O": -1.49}, "charges_of_unlike_sites_e": {"P1": 3.87, "P2": 3.88, "P3": 3.88, "P4": 3.94, "P5": 3.88, "O1": -1.47, "O2": -1.48, "O3": -1.44, "O4": -1.44, "O5": -1.44, "O6": -1.52, "O7": -1.53, "O8": -1.43, "O9": -1.53, "O10": -1.49, "O11": -1.59, "O12": -1.59, "O13": -1.47, "O14": -1.51, "O15": -1.46, "O16": -1.43, "O17": -1.46, "O18": -1.48}, "mean_basin_volumes_Å3": {"Cs": 38.3, "Ta": 8.9, "P": 2.9, "O": 17.0}}, "ground_state": {"method": "r²SCAN", "program": "our DFT code", "energy_above_hull_meV_per_atom": 0, "magnetic_order": "none"}, "notes_on_the_results": {"notes": ["The basins leave out 7% of the cell, where the density is under 0.001 electrons per bohr³."]}, "run_times": {"this_property": ["Our DFT code, r²SCAN single point with Bader charges (52 atoms, 56 k-points): 45 s on 16 vCPUs (AMD EPYC)."]}}